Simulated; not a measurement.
{"formula": "La3In2", "space_group": "P4/mbm", "property": "electric field gradients and quadrupole couplings", "method": {"name": "r²SCAN", "program": "dft", "known_error": "These runs use the DFT code's usual PAW data, as the ground state did."}, "notes": ["The gradients are for atoms at rest. Vzz is the tensor's principal value of largest size. A coupling is the size of eQVzz/h, for the isotope's tabulated quadrupole moment Q (Stone, IAEA, INDC(NDS)-0833, 2021). A site's number counts its element's sites in the structure's order.", "Spin–orbit coupling is left out, which can move the gradients at and beside In. In our tests it moved some heavy elements' by next to nothing, and Bi's in Bi₂Se₃ by over half.", "The gradients are those of the magnetic state, whose order, uneven filling of the orbitals or slight distortion can give a site a gradient or an asymmetry that the structure's symmetry forbids. Where it makes a site's atoms differ, the largest is given. An NQR line leaves out the hyperfine field of that order, which would split it."], "caution": "Some of these results are doubtful; see the notes after them.", "structure": {"cell": {"a": 8.454, "c": 4.797}, "sites": [["La", "2a", 0, 0, 0], ["La", "4h", 0.1724, 0.6724, 0.5], ["In", "4g", 0.3783, 0.8783, 0]], "relaxed_in": "r²SCAN", "starting_structure": "a calculated one from the Alexandria database"}, "values": {"sites": {"La1": {"Vzz_1e21_V_per_m2": 10.4, "asymmetry": 0.11, "isotope": "139La", "quadrupole_coupling_size_MHz": 51.9, "highest_NQR_line_MHz": 11.1}, "La2": {"Vzz_1e21_V_per_m2": 11.1, "asymmetry": 0.03, "isotope": "139La", "quadrupole_coupling_size_MHz": 55.3, "highest_NQR_line_MHz": 11.9}, "In": {"Vzz_1e21_V_per_m2": 4.05, "asymmetry": 0.21, "Vzz_axis": "at right angles to c (towards a neighbouring In)", "isotope": "115In", "quadrupole_coupling_size_MHz": 75.6, "highest_NQR_line_MHz": 12.6}}}, "ground_state": {"method": "r²SCAN", "program": "dft", "energy_above_hull_meV_per_atom": 45, "magnetic_order": "antiferromagnetic", "kind_of_order_is_decided_in_this_method": false}, "notes_on_the_results": {"notes": ["At La1 and La2, a coarser mesh of k-points may change the gradient by up to a quarter, or by 0.04 × 10²¹ V/m² where it is small.", "The remaining notes are on the crystal's structure and ground state.", "Another structure of this formula, one from Alexandria in space group Immm, lies 27 meV per atom below the crystal.", "The magnetic order is undecided, since the lowest states are too close to rank with confidence. Only some starts reach its moments, and DFT often gives such a metal moments that the real one lacks, so this one's may not be real.", "In its magnetic order, a distortion shifts atoms by up to 0.03 Å, which is averaged out in the structure that is given."]}, "run_times": {"this_property": ["r²SCAN single point with electric field gradients (10 atoms, 1,152 k-points, spin-polarised): 4.8 min on 16 vCPUs (Intel Xeon).", "r²SCAN single point with electric field gradients on a coarser k-mesh as a check (10 atoms, 576 k-points, spin-polarised): 6.5 min on 16 vCPUs (Intel Xeon).", "Together these used 3.0 vCPU-hours."]}}